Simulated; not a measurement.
{"formula": "Al2TiI6Br2", "space_group": "C2/m", "property": "band gap", "method": {"name": "HSE06, without phonons or spin–orbit coupling, but for the values that name the coupling", "program": "dft", "known_error": "In our tests on 44 magnetic insulators of 3d metals, HSE06 missed the measured gap, mostly an edge of absorption, by 0.7 eV on average, and was usually too wide."}, "notes": ["Whether the gap is direct is judged in the zone of the magnetic cell, which is twice as large as the crystal's primitive cell and folds its bands.", "Excitations within a partly filled d shell can absorb light far below this gap.", "That is with the moments along c, and is only an estimate, since a magnet's band edges may be other states in the two methods.", "The remaining notes are on the crystal's structure and ground state.", "r²SCAN+U+rVV10 can choose the wrong magnetic order, or give one to a crystal that really has none."], "values": {"band_gap_eV": 2.99, "gap_type": "direct", "least_direct_gap_eV": 2.99, "band_gap_with_spin_orbit_eV": 2.98, "sizes_of_the_largest_moments_within_atomic_spheres_μB": {"Ti": 1.63}}, "structure": {"cell": {"a": 13.123, "b": 9.782, "c": 6.52, "beta": 96.51}, "sites": [["Al", "4i", 0.1951, 0, 0.6324], ["Ti", "2a", 0, 0, 0], ["I", "4i", 0.3833, 0, 0.7463], ["I", "8j", 0.1026, 0.206, 0.7681], ["Br", "4i", 0.1774, 0, 0.2694]], "relaxed_in": "r²SCAN+U+rVV10 (U = 1.4 eV on Ti)", "starting_structure": "a calculated one from the Open Quantum Materials Database"}, "ground_state": {"method": "r²SCAN+U+rVV10", "program": "dft", "energy_above_hull_meV_per_atom": 0, "band_gap_eV": 2.38, "band_gap_with_spin_orbit_eV": 2.37, "magnetic_order": "antiferromagnetic"}, "notes_on_the_results": {"notes": ["The gap with spin–orbit coupling is HSE06's, less the 0.01 eV that the coupling takes from the gap in r²SCAN+U+rVV10 on this structure."]}, "run_times": {"this_property": ["HSE06 single point with band energies (22 atoms, 16 k-points, bands at 5 k-points, spin-polarised): 2.1 min on 32 vCPUs (Intel Xeon)."]}}